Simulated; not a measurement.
{"formula": "MnAu4", "space_group": "I4/m", "property": "relaxed structure and formation energy", "method": {"name": "r²SCAN", "program": "dft", "known_error": "On magnetic metals in our tests, it missed measured formation enthalpies by 0.08 eV per atom and volumes by 2% on average."}, "notes": ["A learned potential took the relaxation's first steps, and DFT finished it. No distortion of lower symmetry was looked for, except any that an order of spins or orbitals brings, so the crystal may be unstable against one.", "The values with spin–orbit coupling rest on a further run, with no atom moved and the spins started along c. All the others leave it out.", "The hull is built from a list of measured and predicted phases of these elements, in the same method. Most of those were relaxed by a learned potential and then loosely by DFT, which in a few left the potential's cell as it was.", "In our tests the cohesive energies of 22 transition metals missed by 0.4 eV per atom on average, and a compound carries its elements' errors in proportion.", "The states at the Fermi level are averaged over about 0.1 eV.", "The formation energy is relative to antiferromagnetic δ-Mn (lower in r²SCAN than its usual form) and fcc Au.", "r²SCAN can give a metal moments that are too large, or that the real one lacks, and can choose the wrong order."], "values": {"formation_energy_eV_per_atom": -0.199, "energy_above_hull_meV_per_atom": 0, "cohesive_energy_eV_per_atom": 3.58, "band_gap_eV": 0.0, "states_at_fermi_level_per_eV_per_atom": 0.29, "unenhanced_sommerfeld_coefficient_mJ_per_K2_per_mol_of_atoms": 0.67, "density_g_per_cm3": 16.42, "volume_Å3_per_atom": 17.05, "magnetic_order": "ferromagnetic", "kind_of_order_is_decided_in_this_method": true, "net_moment_μB_per_formula_unit": 4.36, "formation_energy_with_spin_orbit_eV_per_atom": -0.208, "band_gap_with_spin_orbit_eV": 0.0, "states_at_fermi_level_with_spin_orbit_per_eV_per_atom": 0.29, "dimensions_of_bonding": 3, "is_polar": false, "nearest_neighbours_Å": {"Au–Au": 2.85, "Mn–Au": 2.86}, "neighbours": {"Mn": "12 Au (8 at 2.86 and 4 at 2.92 Å) [cuboctahedron]", "Au": "9 Au at 2.85 to 2.98 Å and 3 Mn (2 at 2.86 and 1 at 2.92 Å) [cuboctahedron]"}, "lowest_mixture_of_other_formulas": [{"formula": "Mn9Au31", "space_group": "P4/m", "share_of_atoms": 0.889, "formation_energy_eV_per_atom": -0.211, "structure_is_from": "the Materials Project"}, {"formula": "Au", "share_of_atoms": 0.111}], "energy_above_that_mixture_meV_per_atom": -11}, "measured": ["The measured magnetic order is ferromagnetic, by neutron diffraction (quoted by He et al., arXiv:2210.14069, 2022).", "The measured net moment is 4.1 μB per formula unit, at 4 K, by SQUID magnetometry, on a polycrystal (He et al., arXiv:2210.14069, 2022).", "The measured Curie temperature is 385 K, by SQUID magnetometry, on a polycrystal (He et al., arXiv:2210.14069, 2022).", "A real order can be non-collinear, or repeat over a longer distance than any of the few arrangements that are calculated.", "A measured moment includes the orbital part, which a calculation without spin–orbit coupling leaves out.", "Measured: density 16.7 g/cm³ (ordered tetragonal).", "Measured: saturation moment per atom 0.83 μB (Ni4Mo type, extrapolated to 0 K).", "Measured: saturation moment per atom 0.83 μB (macroscopic magnetization).", "Measured: saturation moment per atom 0.83 μB (Ni4Mo type, 0 K, ordered state)."], "structure": {"cell": {"a": 6.516, "c": 4.016}, "sites": [["Mn", "2a", 0, 0, 0], ["Au", "8h", 0.2045, 0.3983, 0]], "relaxed_in": "r²SCAN", "before_relaxation": {"source": "a calculated one from the Materials Project", "space_group": "I4/m", "cell": {"a": 6.531, "c": 4.002}, "sites": [["Mn", "2a", 0, 0, 0], ["Au", "8h", 0.2046, 0.3985, 0]]}}, "notes_on_the_results": {"notes": ["Learned potentials relaxed some other structures of this formula and put them higher, and DFT didn't calculate them. The nearest is in space group R-3m, and is estimated to lie about 115 meV per atom higher.", "The relaxed crystal is itself among the listed phases, one from the Materials Project, and the Materials Project or the COD lists a sample in its space group."]}, "run_times": {"relaxation_and_ground_state": ["r²SCAN single point, 7 runs (spin-polarised): from 10 s (5 atoms, 96 k-points) to 39 s (5 atoms, 1,215 k-points) on 4 vCPUs, summing to 2.6 min.", "r²SCAN single point, 5 runs (spin-polarised): from 15 s (20 atoms, 96 k-points, light settings) to 2.8 min (20 atoms, 320 k-points) on 16 vCPUs, summing to 5.1 min.", "r²SCAN relaxation (5 atoms, 500 k-points, spin-polarised, 6 steps): 1.7 min on 4 vCPUs (Intel Xeon 6975P-C).", "r²SCAN relaxation, 2 runs (spin-polarised): 98 s (10 atoms, 280 k-points, 7 steps) and 5.9 min (20 atoms, 120 k-points, 5 steps) on 16 vCPUs (AMD EPYC).", "r²SCAN single point with band energies (5 atoms, 1,215 k-points, bands at 366 k-points, spin-polarised): 1.8 min on 4 vCPUs (Intel Xeon 6975P-C).", "r²SCAN single point with density of states (5 atoms, 7×7×7 k-mesh, 14×14×14 k-mesh for the density of states, spin-polarised): 9 s on 16 vCPUs (AMD EPYC).", "r²SCAN+SOC single point with density of states (5 atoms, 7×7×7 k-mesh, 14×14×14 k-mesh for the density of states): 42 s on 16 vCPUs (AMD EPYC).", "Together these used 4.0 vCPU-hours."]}}